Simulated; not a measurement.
{"formula": "Tb3Ir3Ga8", "space_group": "Immm", "property": "optical response and colour of a metal", "method": {"name": "r²SCAN", "program": "our DFT code", "known_error": "In our tests on 21 metals, its reflectance near 633 nm missed the measured one by 4 percentage points in the median, but by 19 to 28 in copper, TiN and AuAl₂, and in an earlier test by 38 in VN."}, "notes": ["The spectrum is that of independent particles, without local fields or spin–orbit coupling. The free electrons' damping isn't calculated, but taken as 0.1 eV. The transitions between bands are smeared by 0.1 eV, and their lifetimes, which would smooth peaks and dips, are left out.", "A reflectance is a flat surface's at normal incidence, and the colour is that of its mirror reflection in daylight. They and ε are means over polarisations. The film is free-standing and has that mean ε, and the sunlight is AM1.5G. The sphere is far smaller than the wavelength, and a value for a range is a mean over photon energy.", "The 4f electrons of Tb are held in the core, so every transition from or to them is missing.", "The lowest plasmon is taken as the first energy at which ε₁ rises through zero with an ε₂ under 2, or under 5 if that zero is sharp. The strongest peak of energy loss can lie far higher. Over 8 eV ε₁ often grazes zero, so the plasmon can be many eV wide, and another zero could have counted. Its energy hasn't been tested against measurement.", "The remaining notes are on the crystal's structure and ground state.", "Tb is calculated as trivalent, with its 4f electrons held in the core, so their moment and levels are left out. Its PAW file is pslibrary's, regenerated with an added f projector that was set by agreement with VASP.", "The ground state's values with spin–orbit coupling are our DFT code's without it, plus the changes that VASP finds in r²SCAN, since our DFT code can't add it with our PAW files that hold 4f electrons in the core."], "values": {"unscreened_plasma_energy_of_free_electrons_eV": 2.95, "least_unscreened_plasma_energy_over_polarisations_eV": 2.17, "polarisation_of_plasmon_and_onset": "along b", "lowest_plasmon_eV": 14.57, "interband_onset_eV": null, "reflectance_percent": {"450 nm": 48, "550 nm": 51, "633 nm": 50, "650 nm": 50}, "permittivity_at_633_nm": {"ε1": 6.6, "ε2": 20}, "interband_ε2": {"0.5 eV": 52, "0.75 eV": 33, "1 eV": 34, "1.25 eV": 25, "1.5 eV": 20, "2 eV": 20, "3 eV": 18, "5 eV": 9.6}, "colour_CIELAB": {"L*": 76, "a*": 0, "b*": 2, "C*": 2}, "sunlight_absorbed_by_an_opaque_piece_percent": 46, "daylight_through_a_10_nm_film_percent": 23, "width_of_hyperbolic_range_eV": 0.0, "absorption_of_a_small_sphere_in_water_um2_per_um3": {"400 to 700 nm": 12, "700 to 1350 nm": 5.5}, "mean_interband_ε2_from_800_to_2500_nm": 31}, "structure": {"cell": {"a": 4.176, "b": 9.774, "c": 12.304}, "sites": [["Tb", "2a", 0, 0, 0], ["Tb", "4i", 0, 0, 0.3299], ["Ir", "2d", 0.5, 0, 0.5], ["Ir", "4h", 0, 0.2218, 0.5], ["Ga", "8l", 0, 0.2844, 0.1227], ["Ga", "8l", 0, 0.37, 0.3301]], "relaxed_in": "r²SCAN", "starting_structure": "a calculated one from the Materials Project"}, "ground_state": {"method": "r²SCAN", "program": "our DFT code", "energy_above_hull_meV_per_atom": 59, "magnetic_order_without_4f_moments": "none"}, "notes_on_the_results": {"notes": ["The free electrons' plasma energy is 2.95 eV (3.2 along a, 3.4 along b and 2.2 along c). The plasmon is given for light polarised along b, where the crystal conducts best. That polarisation's ε₁ first rises through zero at 1.62 eV, but with an ε₂ of 18 that is too damped to count as a plasmon. The lowest zero that is sharp, or has little loss, is the plasmon at 14.57 eV.", "For light polarised along b, the ε₂ of the transitions between bands is already over 1 at 0.3 eV, the lowest energy that is looked at, so no onset is given. A clear window, in which it stays under 1 just above the plasmon, is looked for only where the plasmon lies under 5 eV.", "At 633 nm, depending on the polarisation, it reflects 53% along a, 49% along b and 47% along c, a contrast of 6 points.", "The absorption of a small sphere of it in water has no strong, clear peak between 0.5 and 5 eV, but rises to 54 μm² per μm³ by 5 eV. The sphere's plasmon needs ε₁ near −3.5 and a small ε₂.", "From 0.41 eV to 1.61 eV, ε₁ is negative for one polarisation and positive for another, and that is the widest of several such stretches. But to count as hyperbolic it has to be larger in size than ε₂ in both, and no such range is 0.05 eV wide. Within that stretch it comes nearest at 0.69 eV, where ε is −0.23 + 27i along a, −36 + 46i along b and 21 + 38i along c."]}, "run_times": {"this_property": ["Our DFT code, r²SCAN single point with independent-particle optics (14 atoms, 288 k-points, 104 empty bands): 59 min on 4 vCPUs (AMD EPYC)."]}}